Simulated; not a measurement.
{"formula": "Cs3UF7", "space_group": "Cm", "property": "effective masses", "method": {"name": "r²SCAN+U without spin–orbit coupling or phonons, as the bare bands' conductivity masses, averaged over each edge's carriers at 300 K", "program": "The DFT code and BoltzTraP2 26.3.1"}, "notes": ["A carrier's mass is the harmonic mean over directions.", "The distance to the next band is the least at one k-point, among the states within 0.1 eV of the edge.", "A density-of-states mass is that of one band with both spins which would hold as many carriers.", "The moments are held in their order, which a real crystal may have lost at 300 K. Another order, even of nearly the same energy, can halve or double a heavy mass.", "Values are capped at 50 mₑ. A heavier mass is only rough, and the interpolation's noise can make it far too light.", "These masses can depend strongly on the U, and with the same U two codes differed by a quarter in one of our tests. Real carriers in such a crystal may hop as small polarons, which are left out.", "In reality an actinide's 5f bands are much changed by spin–orbit coupling and by correlation, which are left out, so the figures for any edge that is made of them are only a rough guide.", "Coordinates of k are in the reciprocal axes of the conventional cell.", "The remaining notes are on the crystal's structure and ground state.", "The ground state's moments on uranium are the spins alone, without the orbital moments that spin–orbit coupling brings. The real moments on uranium, and their order, may be quite different, or they may vanish.", "In our tests on UO₂, CeO₂ and CeF₃, the gap in r²SCAN+U was about 1 to 3 eV too narrow (against the measured gaps in Chen and Kaltsoyannis, J. Phys. Chem. C 126, 11426, 2022; Lukens et al., Chemical Science, 2023; and Itoh et al., Journal of Luminescence, 2009).", "With spin–orbit coupling a gap in r²SCAN+U is usually too narrow, so it needn't be nearer the real one than the gap without.", "r²SCAN+U can choose the wrong magnetic order, or give one to a crystal that really has none."], "caution": "Some of these results are doubtful; see the notes after them.", "values": {"electron_mass_mₑ": "over 50", "electron_masses_by_direction_mₑ": {"along a": "over 50", "along b": "over 50", "normal to the ab plane": "over 50"}, "electron_density_of_states_mass_mₑ": 24, "effective_density_of_conduction_states_at_300_K_per_cm3": 2.9e+21, "conduction_bottom_at": "near k = (0.41, 0, 0.28)", "distance_to_the_next_conduction_band_of_its_spin_eV": 0.14, "distance_to_the_conduction_bottom_of_the_other_spin_eV": 0.89, "hole_mass_mₑ": "over 50", "hole_masses_by_direction_mₑ": {"at 15° from the normal to the ab plane": "over 50", "along b": "over 50", "at 15° from a": "over 50"}, "hole_density_of_states_mass_mₑ": 24, "effective_density_of_valence_states_at_300_K_per_cm3": 3e+21, "valence_top_at": "zone-boundary point k = (0, 0, 0.5)", "distance_to_the_next_valence_band_of_its_spin_eV": 0.09, "distance_to_the_valence_top_of_the_other_spin_eV": "over 3"}, "structure": {"cell": {"a": 9.85, "b": 9.151, "c": 7.52, "beta": 129.13}, "sites": [["Cs", "2a", 0, 0, 0], ["Cs", "4b", 0.015, 0.2654, 0.5725], ["U", "2a", 0.5519, 0, 0.1186], ["F", "2a", 0.3799, 0, 0.2128], ["F", "2a", 0.7049, 0, 0.9965], ["F", "2a", 0.8253, 0, 0.4851], ["F", "4b", 0.1168, 0.2718, 0.2638], ["F", "4b", 0.3777, 0.1545, 0.8235]], "relaxed_in": "r²SCAN+U (U = 1 eV on uranium)", "starting_structure": "a calculated one from the Alexandria database"}, "ground_state": {"method": "r²SCAN+U", "program": "dft", "energy_above_hull_meV_per_atom": 14, "magnetic_order": "ferromagnetic", "kind_of_order_is_decided_in_this_method": false}, "notes_on_the_results": {"notes": ["The conduction band comes within 0.02 eV of its bottom at the zone-boundary point k = (0, 0, 0.5) too.", "Electrons, whose edge lies at a point near k = (0.41, 0, 0.28): 230 mₑ along a, 1600 along b and 2400 normal to the ab plane, with a harmonic mean of 550. Their band comes within 0.02 eV of that edge at the zone-boundary point k = (0, 0, 0.5), where the gap counts as direct. Their density-of-states mass, that of one band with both spins which would hold as many carriers as all their valleys do, is 23.5 mₑ. At the edge's own wavevector, the next band of its spin lies 0.15 eV higher. Among the states within 0.1 eV of the edge, that vertical distance falls to about 0.14 eV. The other spin's edge lies about 0.89 eV higher.", "Holes, whose edge lies at the zone-boundary point k = (0, 0, 0.5): 1700 mₑ at 15° from the normal to the ab plane, 2200 along b and 3000 at 15° from a, with a harmonic mean of 2200. Their density-of-states mass, that of one band with both spins which would hold as many carriers as all their valleys do, is 24.4 mₑ. At the edge's own wavevector, the next band of its spin lies 0.10 eV lower. Among the states within 0.1 eV of the edge, that vertical distance falls to about 0.09 eV. The other spin's edge lies about 3.24 eV lower.", "The gap of these bands, 2.10 eV, is well under HSE06's, 3.69, so their edges may be other states than the real ones, or have other shapes.", "The remaining notes are on the crystal's structure and ground state.", "The magnetic order is undecided, since the lowest states are too close to rank with confidence."], "on_the_method": {"known_error": "We have no test on magnets or on bands as narrow as its electrons' and holes', whose masses depend strongly on the functional and the U, and whose real carriers often hop as small polarons."}}, "run_times": {"this_property": ["r²SCAN+U single point with band energies, 5 runs (11 atoms, 144 k-points, spin-polarised): from 40 s (bands at 1 k-point) to 3.4 min (bands at 320 k-points) on 16 vCPUs (Intel Xeon), summing to 8.4 min.", "BoltzTraP2, band interpolation and Boltzmann transport (11 atoms, 5 bands, 63 irreducible k-points): 4 s on 4 vCPUs (AMD EPYC).", "Together these used 2.3 vCPU-hours."]}}